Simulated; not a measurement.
{"formula": "CaPtInSn", "space_group": "Cmc2_1", "property": "relaxed structure and formation energy", "method": {"name": "r²SCAN", "program": "our DFT code", "known_error": "On alloys and other crystals with few anions or none in our tests, it missed measured formation enthalpies by 0.05 eV per atom and volumes by 1.5% on average. Its competing phases and elements may have used any of our builds. Put on one zero, their energies agreed within 0.13 meV per atom in nine of ten, but about one magnetic run in fifty ended in another state."}, "notes": ["A learned potential took the relaxation's first steps, and DFT finished it. No distortion of lower symmetry was looked for, except any that an order of spins or orbitals brings, so the crystal may be unstable against one.", "The values with spin–orbit coupling rest on a further run, with no atom moved. All the others leave it out. In our tests on six compounds, our DFT code and VASP differed by 0.01 eV per atom on average in the coupling's effect on the formation energy.", "The hull is built from a list of measured and predicted phases of these elements, in the same method. Most of those were relaxed by a learned potential and then loosely by DFT, which in a few left the potential's cell as it was.", "In our tests the cohesive energies of 22 transition metals missed by 0.4 eV per atom on average, and a compound carries its elements' errors in proportion.", "The states at the Fermi level are averaged over about 0.1 eV.", "The formation energy is relative to fcc Ca, fcc Pt, tetragonal In and grey Sn.", "Our list of phases has no other structure of this formula, so none was compared.", "r²SCAN puts grey tin, the reference for Sn, about 0.1 eV per atom too far below white tin, the metal (against the real difference in Mehl et al., arXiv:2010.07168). So a metal's formation energy can be about 0.1 eV too high for each Sn atom, as our fit to measured intermetallics also finds, with a wide scatter. That changes its energy above the hull only where elemental Sn is a competing phase."], "values": {"formation_energy_eV_per_atom": -0.818, "energy_above_hull_meV_per_atom": 0, "cohesive_energy_eV_per_atom": 4.17, "band_gap_eV": 0.0, "states_at_fermi_level_per_eV_per_atom": 0.29, "unenhanced_sommerfeld_coefficient_mJ_per_K2_per_mol_of_atoms": 0.67, "density_g_per_cm3": 8.6, "volume_Å3_per_atom": 22.61, "magnetic_order": "none", "formation_energy_with_spin_orbit_eV_per_atom": -0.804, "band_gap_with_spin_orbit_eV": 0.0, "states_at_fermi_level_with_spin_orbit_per_eV_per_atom": 0.3, "dimensions_of_bonding": 3, "is_polar": true, "nearest_neighbours_Å": {"Pt–Sn": 2.75, "Pt–In": 2.77, "Ca–Pt": 3.04}, "neighbours": {"Ca": "3 Pt (1 at 3.04 and 2 at 3.24 Å), 5 In (2 at 3.25, 1 at 3.49 and 2 at 3.51 Å) and 5 Sn (2 at 3.26, 1 at 3.44 and 2 at 3.55 Å)", "Pt": "3 Sn (1 at 2.75 and 2 at 2.78 Å), 3 In (1 at 2.77 and 2 at 2.81 Å) and 3 Ca (1 at 3.04 and 2 at 3.24 Å)", "In": "3 Pt (1 at 2.77 and 2 at 2.81 Å), 4 Sn (1 at 3.04, 1 at 3.13 and 2 at 3.32 Å) and 5 Ca (2 at 3.25, 1 at 3.49 and 2 at 3.51 Å)", "Sn": "3 Pt (1 at 2.75 and 2 at 2.78 Å), 4 In (1 at 3.04, 1 at 3.13 and 2 at 3.32 Å) and 5 Ca (2 at 3.26, 1 at 3.44 and 2 at 3.55 Å)"}, "lowest_mixture_of_other_formulas": [{"formula": "Ca2Pt2In3Sn", "space_group": "Cm", "share_of_atoms": 0.5, "formation_energy_eV_per_atom": -0.824, "structure_is_from": "OQMD"}, {"formula": "Ca2Pt2InSn3", "space_group": "Cm", "share_of_atoms": 0.5, "formation_energy_eV_per_atom": -0.793, "structure_is_from": "OQMD"}], "energy_above_that_mixture_meV_per_atom": -9}, "structure": {"cell": {"a": 4.446, "b": 10.789, "c": 7.543}, "sites": [["Ca", "4a", 0, 0.0705, 0], ["Pt", "4a", 0, 0.2109, 0.4976], ["In", "4a", 0, 0.3618, 0.2002], ["Sn", "4a", 0, 0.356, 0.7975]], "relaxed_in": "r²SCAN", "before_relaxation": {"source": "a calculated one from the Open Quantum Materials Database", "space_group": "Cmc2_1", "cell": {"a": 4.457, "b": 10.75, "c": 7.681}, "sites": [["Ca", "4a", 0, 0.0699, 0], ["Pt", "4a", 0, 0.212, 0.4986], ["In", "4a", 0, 0.3619, 0.2016], ["Sn", "4a", 0, 0.3564, 0.7981]]}}, "notes_on_the_results": {"notes": ["The relaxed crystal is itself among the listed phases, one from OQMD.", "No moments survive from a start with parallel spins."]}, "run_times": {"relaxation_and_ground_state": ["The learned potential PET-MAD, first guess at the structure, which DFT may not use (8 atoms): 10 s on 4 vCPUs (Intel Xeon).", "Our DFT code, r²SCAN single point, 4 runs (8 atoms): from 15 s (192 k-points, light settings) to 54 s (540 k-points) on 4 vCPUs (AMD EPYC), summing to 2.0 min.", "Our DFT code, r²SCAN relaxation, 2 runs (8 atoms): 17 s (240 k-points, 7 steps) and 19 s (540 k-points, 4 steps) on 16 vCPUs (AMD EPYC).", "Our DFT code, r²SCAN single point with band energies (8 atoms, 240 k-points, bands at 244 k-points): 25 s on 16 vCPUs (AMD EPYC).", "Our DFT code, r²SCAN single point with density of states (8 atoms, 108 k-points, 864-point k-mesh for the density of states): 41 s on 4 vCPUs (AMD EPYC).", "Our DFT code, r²SCAN+SOC single point with density of states (8 atoms, 108 k-points, 864-point k-mesh for the density of states): 50 s on 16 vCPUs (AMD EPYC).", "Together these used 41 vCPU-minutes."]}}